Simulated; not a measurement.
{"formula": "CuNiGaF6", "space_group": "P-31c", "property": "refractive index and optical absorption", "method": {"name": "r²SCAN+U by independent particles, moved to HSE06's gap, without excitons, local fields, phonons or spin–orbit coupling", "program": "dft", "known_error": "We have no test on magnets, and in our tests on 54 other crystals with direct gaps over 1.2 eV, it missed the refractive index measured below the gap by 3% on average."}, "notes": ["HSE06 can hold up moments and open a false gap in a compound that is really a metal, as many with one d electron or a mixed valence are.", "The onsets share the error of HSE06's gap. In our tests on 44 magnetic insulators of 3d metals, HSE06 missed the measured gap, mostly an edge of absorption, by 0.7 eV on average, and was usually too wide.", "The remaining notes are on the crystal's structure and ground state.", "In our tests on five chlorides and bromides, the gap in r²SCAN with a U was up to 1.5 eV too narrow. We have tested no fluoride, whose gap may be several eV too narrow.", "r²SCAN+U can choose the wrong magnetic order, or give one to a crystal that really has none."], "caution": "Some of these results are doubtful; see the notes after them.", "values": {"refractive_index_at_long_wavelengths": 1.61, "electronic_permittivity": 2.6, "refractive_index_at_589_nm": 1.69, "birefringence_at_long_wavelengths": 0.011, "birefringence_at_589_nm": 0.004, "abbe_number": null, "onset_of_direct_absorption_at_1_per_μm_eV": 2.57, "onset_above_band_gap_eV": 0.25, "onset_of_direct_absorption_at_10_per_μm_eV": 3.07, "direct_absorption_at_589_nm_per_μm": 0, "efficiency_of_an_ideal_solar_cell_0.5_μm_thick_by_direct_absorption_percent": 10.0}, "structure": {"cell": {"a": 5.154, "c": 9.231}, "sites": [["Cu", "2b", 0, 0, 0], ["Ni", "2c", "1/3", "2/3", 0.25], ["Ga", "2d", "2/3", "1/3", 0.25], ["F", "12i", 0.0162, 0.366, 0.6372]], "relaxed_in": "r²SCAN+U (U = 2.4 eV on Ni)", "starting_structure": "a calculated one from the Alexandria database"}, "ground_state": {"method": "r²SCAN+U", "program": "dft", "energy_above_hull_meV_per_atom": 117, "magnetic_order": "antiferromagnetic", "kind_of_order_is_decided_in_this_method": false}, "notes_on_the_results": {"notes": ["Every transition is moved up by 1.93 eV, which makes the least direct gap 2.32 eV, as in HSE06. That is also its band gap.", "The transition across r²SCAN+U's least direct gap, at Γ, is forbidden or nearly so: its Kane energy 2|p|²/m is under 0.01 eV. No transition at that point up to 3.0 eV higher has a mean Kane energy of 1 eV.", "The polarisations' onsets lie close together: their spread, from where one reaches 1 per μm to where all do, is 0.02 eV.", "Up to 9 eV, the mean ε₂, smoothed by 0.1 eV, has peaks of 2.7 at 3.2 eV and 0.95 at 3.6 eV.", "The mean index rises by 0.1195 from 656 to 486 nm, for an Abbe number of 5.8, which doesn't count, since the crystal absorbs at or near those wavelengths.", "Sunlight (AM1.5G) offers 8.6 mA/cm² above the band gap of 2.32 eV, of which a film 500 nm thick on a mirror, with no reflection at its front, absorbs 5.4. With only the radiative loss of a perfect absorber with that gap, a film's efficiency would be 10.0%. That is as uncertain as the absorption near the edge.", "The shift exceeds the gap that it corrects, so the strength of the absorption near the edge is uncertain. Where that absorption is strong, the index is uncertain too, even at long wavelengths. In a magnet one shift for all transitions is crude, and those within an ion's own shell, which colour many such crystals, are missing.", "The remaining notes are on the crystal's structure and ground state.", "The magnetic order is undecided, since the lowest states are too close to rank with confidence.", "The gap depends on the order: in r²SCAN+U and on the same k-points, another state, with a net moment of 2.0 μB per formula unit, has a gap that is 0.06 eV narrower."]}, "run_times": {"this_property": ["HSE06 single point with band energies (18 atoms, 48 k-points, bands at 3 k-points, spin-polarised): 85 s on 16 vCPUs (AMD EPYC).", "r²SCAN+U single point with independent-particle optics (18 atoms, 196 k-points, 151 bands, k·p interpolation between the k-points, spin-polarised): 53 s on 16 vCPUs (AMD EPYC).", "r²SCAN+U single point with independent-particle optics (18 atoms, 196 k-points, 1 k-point for the optics, 31 empty bands, spin-polarised): 34 s on 16 vCPUs (AMD EPYC).", "Together these used 46 vCPU-minutes."]}}